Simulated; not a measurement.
{"formula": "Ca3LuTi4O12", "space_group": "Pm", "property": "magnetic ground state among collinear orders", "method": {"name": "r²SCAN+U (U = 1.4 eV on Ti)", "program": "dft", "known_error": "On oxides and halides with a U in our tests, it told rightly whether a magnet has a net moment or is an antiferromagnet in 158 of 184, missed measured ordered moments by 0.3 μB on average, and gave an order to 10 of 11 that really have none. Its competing phases and elements may have used any of our builds. Put on one zero, their energies agreed within 0.13 meV per atom in nine of ten, but about one magnetic run in fifty ended in another state."}, "notes": ["The moments are spins alone, and a site's is that within a sphere whose radius is about 0.4 of its atom's shortest bond.", "A label such as Ti1 counts that element's sites, in the structure's order.", "The polarisation is averaged over about 0.1 eV."], "caution": "Some of these results are doubtful; see the notes after them.", "structure": {"cell": {"a": 5.33, "b": 7.625, "c": 5.49, "beta": 90.19}, "sites": [["Ca", "1a", 0, 0, 0], ["Ca", "1a", 0.4786, 0, 0.4939], ["Ca", "1b", 0.5024, 0.5, 0.5969], ["Lu", "1b", 0.9762, 0.5, 0.111], ["Ti", "2c", 0.4876, 0.2492, 0.0446], ["Ti", "2c", 0.9939, 0.2491, 0.5496], ["O", "1a", 0.5707, 0, 0.0675], ["O", "1a", 0.9057, 0, 0.5718], ["O", "1b", 0.0772, 0.5, 0.5119], ["O", "1b", 0.3822, 0.5, 0.0208], ["O", "2c", 0.1929, 0.2107, 0.2499], ["O", "2c", 0.2923, 0.2069, 0.7481], ["O", "2c", 0.7024, 0.3017, 0.3321], ["O", "2c", 0.7967, 0.3051, 0.8488]], "relaxed_in": "r²SCAN+U (U = 1.4 eV on Ti)", "starting_structure": "a guess, made by putting other elements into another crystal's structure, and relaxing or resizing it with learned potentials"}, "values": {"magnetic_order": "ferromagnetic", "kind_of_order_is_decided_in_this_method": true, "net_moment_μB_per_formula_unit": 1.0, "magnetisation_T": 0.052, "site_moments_μB": {"Ti1": 0.2, "Ti2": 0.2}, "spin_polarisation_at_fermi_level_percent": 100, "whole_band_gap_of_the_insulating_spin_eV": 3.67, "list_of_orders": [{"order": "parallel spins", "energy_meV_per_magnetic_atom": 0}, {"order": "spins opposed in none of the Ti1–Ti2 pairs at 3.78 Å, all of the Ti1–Ti1 pairs at 3.82 Å, all of the Ti2–Ti2 pairs at 3.83 Å, none of the Ti1–Ti1 pairs at 5.33 Å and none at 5.49 Å", "energy_meV_per_magnetic_atom": 6.8}, {"order": "spins opposed in none of the Ti1–Ti1 pairs at 3.82 Å, all at 5.33 Å and all at 5.49 Å (0.2 μB on only half of the Ti)", "energy_meV_per_magnetic_atom": 8.1}]}, "ground_state": {"method": "r²SCAN+U", "program": "dft", "energy_above_hull_meV_per_atom": 2}, "notes_on_the_results": {"notes": ["By their coarse meshes of k-points, the list's energies can be several meV off.", "The pairs that O bridges at over 140° are Ti–O–Ti at 3.78 to 3.86 Å (146 to 153°).", "This is the lowest state found from 32 collinear starts. The list's distances and energies, per Ti, are from rougher runs with fewer k-points, on the structure relaxed from parallel spins. With the two compared states relaxed and with the full k-points, the best other state (spins opposed in none of the Ti1–Ti1 pairs at 3.82 Å, all at 5.33 Å and all at 5.49 Å) lies 5.9 meV per Ti higher. The list leaves out further states, from +8.7 up.", "The electrons with a U may settle in several states, and this is the lowest that a search found in this cell.", "The ground state's Fermi level lies about 0.6 eV above a gap of about 2.9 eV, with 1 electron between them for every 20 atoms. It is a half-metal, with its gap in the minority spin.", "The crystal comes out as a metal with its U, which suits insulators: a U favours moments, and an order of charges or orbitals that would open a gap can be missed."]}}